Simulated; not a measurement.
{"film": "amorphous In₂O₃", "guest": "Rh", "method": "Plane-wave PAW DFT in our DFT code, at Γ, in fixed periodic cells with one added atom of the guest. Many starts were proposed by a learned potential, and r²SCAN found every structure here, with a cutoff of 330 eV, coarse grids and a held total spin. Energies are single points at those structures, with a free spin and the program's search for lower electronic states, in r²SCAN, r²SCAN+rVV10 and PBEsol at 570 eV, and in HSE06 and DD-PBE0 at 510 eV. (The cutoffs are smooth, and the program's warnings quote their upper ends, 10% higher.) Another method may prefer another site, spin or path than r²SCAN's. DD-PBE0 is PBE0 with 1/ε∞ of exact exchange, here 0.23. A full shell with a wide gap was tested for a magnetic state only in r²SCAN. There is no spin–orbit coupling, and no thermal or zero-point term. A cell's highest filled and lowest empty Kohn–Sham levels are given where they lie at the guest, shifted for its images, which can put them outside the gap.", "cells": "The film is modelled by 6 periodic cells, with no surface, which were chosen from 8 for a low energy and a wide gap. First the learned potential PET-MAD-S 1.6 quenched them from the melt at a median rate of about 60 K/ps, with springs to keep hot anions from pairing. r²SCAN, in an earlier build of our DFT code, then aged each by keeping whichever of over 100 local disturbances lowered it, and r²SCAN+rVV10 relaxed it to zero stress. This record uses 2 of them.", "check_against_measurements": "We found no measured energy of solution or charge level to check these against. Ten ions' bonds in silica, two silicate glasses and As₂Se₃ were a mean of 3.7% from those in X-ray absorption, and mostly too long, which missed our mark of 3%. The measured ions have compensating charges nearby, which these lack, and six are in a glass of another composition.", "known_errors": "Cells scatter by a median 0.14 eV, and in 10 trials another seed's first search moved the stablest energy by a mean of 0.15 eV (each about 6% of a typical one), and at worst by 0.65 eV. In cells four times as large, 9 energies at charge +1 moved by a mean of 0.02 eV (about 1%), 16 at +2 by 0.10 eV (2%), and 10 at higher charges by 0.25 eV (5%), and at worst by 0.53 eV. About a tenth of charged sites have a potential that is centred away from the guest, and can be further off. VASP's r²SCAN, at the same structures, differed from 21 energies of solution by a mean of 0.04 eV (1.5%). A search twice as hard found a site over 0.1 eV lower for 16 of 81 charges, and ended that much higher for 3. Real films have rarer and deeper sites, and other defects, than a few small cells do, and their density may differ.", "film_alone": {"atoms_in_a_cell": {"In": 42, "O": 63}, "density_g_per_cm3": 7.13, "r²SCAN_permittivity_at_Γ_as_a_median_of_three_cells": {"static": 15.25, "optical": 4.4}, "gap_at_Γ_eV": {"r²SCAN": 1.14, "r²SCAN+rVV10": 1.1, "PBEsol": 0.56, "HSE06": 2.1, "DD-PBE0": 2.64}}, "definitions": "An energy of solution is that of moving one atom from its own crystal (fcc Rh, relaxed in each semilocal method on a dense mesh), or from the vacuum, to the lowest site found in a cell. Any electrons go to or from the middle of that method's gap. A real contact sets another Fermi level, and each eV higher adds the charge × 1 eV, so a negative energy needn't mean that the metal dissolves. A charge is the whole cell's, and needn't be the guest's oxidation state. Its images are corrected by Kumagai and Oba's scheme. Charges from −1 to +3 were tried. A learned potential relaxed over 100 starts in a cell, in its voids and its bonds, and at each charge r²SCAN relaxed the lowest few and some others. The guest replaces no atom, so a slow reaction with the film could end lower. A charge has values only if r²SCAN leaves no loose electron, hole or spin in the film in at least half of the cells, though the film's own bonds may take up or give a pair of electrons. A level under 0 or over the gap lies in a band. Two of the film's atoms count as bonded up to 0.33 Å over their covalent radii's sum, unless both are Si, Ge, B or P and they share two or more N, O or C neighbours. A bond is listed as broken or made only if their distance also changes by over 0.5 Å, and a metal's contacts with metals, Si or Ge aren't listed.", "references'_moments_μB": {"the_free_atom": 3.0}, "methods_agree_on": {"the_sign_from_its_crystal": true, "the_sign_from_the_free_atom": true}, "doubts": ["Some of these results are doubtful; see the notes after them."], "notes_on_the_results": {"doubts": ["At charge +3 in cell 2, in r²SCAN, r²SCAN+rVV10, PBEsol, HSE06 and DD-PBE0, an electron lies in the film, away from the guest.", "At charge +3 in cell 2, the program questions the state or energy in HSE06 and DD-PBE0 (gap_may_close).", "At charge +3, the cells' sites rank quite differently in PBEsol than in r²SCAN, so the mean there is probably too high, and its levels unsure."]}, "run_times": ["the guest's starting places, by geometry alone, 2 runs: 6 s each on 4 vCPUs (AMD EPYC).", "relaxations with a learned potential, and not DFT, 20 runs (106 atoms): 4 to 23 s each on one shared H100.", "relaxations at each charge, in r²SCAN at the searches' cutoff, in our DFT code, 2 runs (106 atoms): 104 to 175 s each on one H100.", "single points in r²SCAN, then r²SCAN+rVV10, then PBEsol, with the search for lower states, in our DFT code, 6 runs (105 to 106 atoms): 98 to 748 s each on 8 vCPUs (AMD EPYC, AMD EPYC 9755, Intel Xeon).", "single points in HSE06, then DD-PBE0, with the search for lower states, in our DFT code, 2 runs (105 atoms): 24 to 28 s each on one H200.", "relaxations at each charge, in r²SCAN at the searches' cutoff, in our DFT code (106 atoms): 511 s on 4 vCPUs (AMD EPYC 9755).", "single points in HSE06, then DD-PBE0, with the search for lower states, in our DFT code, 4 runs (106 atoms): 29 to 51 s each on one H100.", "relaxations of the film with the guest taken out, in r²SCAN at the searches' cutoff, in our DFT code, 2 runs (105 atoms): 215 to 298 s each on 4 vCPUs (AMD EPYC 9755).", "single points in r²SCAN, with the search for lower states, in our DFT code, 2 runs (105 atoms): 45 to 51 s each on 8 vCPUs (AMD EPYC 9755).", "the free atom in r²SCAN, in our DFT code (1 atoms): 34 s on 8 vCPUs (AMD EPYC).", "the free atom in r²SCAN+rVV10, in our DFT code (1 atoms): 91 s on 8 vCPUs (Intel Xeon).", "the free atom in PBEsol, in our DFT code (1 atoms): 21 s on 8 vCPUs (AMD EPYC).", "the free atom in HSE06, in our DFT code (1 atoms): 59 s on 8 vCPUs (Intel Xeon).", "the free atom in DD-PBE0, in our DFT code (1 atoms): 63 s on 8 vCPUs (Intel Xeon).", "the guest's own crystal, relaxed in r²SCAN, in our DFT code (1 atoms): 12 s on 8 vCPUs (AMD EPYC).", "the guest's own crystal, relaxed in r²SCAN+rVV10, in our DFT code (1 atoms): 25 s on 8 vCPUs (Intel Xeon).", "the guest's own crystal, relaxed in PBEsol, in our DFT code (1 atoms): 13 s on 8 vCPUs (AMD EPYC)."]}